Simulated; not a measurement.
{"formula": "HoTe", "space_group": "Fm-3m", "property": "optical response and colour of a metal", "method": {"name": "r²SCAN+rVV10", "program": "our DFT code", "known_error": "In our tests on 21 metals, its reflectance near 633 nm missed the measured one by 4 percentage points in the median, but by 19 to 28 in copper, TiN and AuAl₂, and in an earlier test by 38 in VN."}, "notes": ["The spectrum is that of independent particles, without local fields or spin–orbit coupling. The free electrons' damping isn't calculated, but taken as 0.1 eV. The transitions between bands are smeared by 0.1 eV, and their lifetimes, which would smooth peaks and dips, are left out.", "A reflectance is a flat surface's at normal incidence, and the colour is that of its mirror reflection in daylight. They and ε are means over polarisations. The film is free-standing and has that mean ε, and the sunlight is AM1.5G. The sphere is far smaller than the wavelength, and a value for a range is a mean over photon energy. The dip is the lowest clear local minimum from 390 to 750 nm, and its place is only rough.", "The 4f electrons of Ho are held in the core, so every transition from or to them is missing.", "The lowest plasmon is taken as the first energy at which ε₁ rises through zero with an ε₂ under 2, or under 5 if that zero is sharp. The strongest peak of energy loss can lie far higher. Over 8 eV ε₁ often grazes zero, so the plasmon can be many eV wide, and another zero could have counted. Its energy hasn't been tested against measurement.", "The remaining notes are on the crystal's structure and ground state.", "A real form can lie above another if it is made at high pressure or temperature. DFT can also misrank two forms, as r²SCAN puts rutile above anatase, and hcp Co above bcc.", "Ho is calculated as trivalent, with its 4f electrons held in the core, so their moment and levels are left out. Its PAW file is pslibrary's, regenerated with an added f projector that was set by agreement with VASP.", "The ground state's values with spin–orbit coupling are our DFT code's without it, plus the changes that VASP finds in r²SCAN, since our DFT code can't add it with our PAW files that hold 4f electrons in the core."], "caution": "The crystal's structure or ground state is in some doubt; see the notes after the results.", "values": {"unscreened_plasma_energy_of_free_electrons_eV": 6.11, "lowest_plasmon_eV": 14.13, "interband_onset_eV": null, "reflectance_percent": {"450 nm": 10, "550 nm": 32, "633 nm": 50, "650 nm": 53}, "permittivity_at_633_nm": {"ε1": -2.8, "ε2": 3.5}, "dip_in_reflectance": {"wavelength_nm": 450, "reflectance_percent": 10}, "interband_ε2": {"0.5 eV": 3.7, "0.75 eV": 2.5, "1 eV": 1.8, "1.25 eV": 1.9, "1.5 eV": 2.5, "2 eV": 3.0, "3 eV": 2.0, "5 eV": 9.0}, "plasmonic_quality_−ε1/ε2_at_633_nm": 0.8, "colour_CIELAB": {"L*": 64, "a*": 9, "b*": 40, "C*": 41}, "sunlight_absorbed_by_an_opaque_piece_percent": 40, "daylight_through_a_10_nm_film_percent": 72, "absorption_of_a_small_sphere_in_water_um2_per_um3": {"400 to 700 nm": 33, "700 to 1350 nm": 12}, "mean_interband_ε2_from_800_to_2500_nm": 2.3}, "structure": {"cell": {"a": 6.078}, "sites": [["Ho", "4a", 0, 0, 0], ["Te", "4b", 0.5, 0.5, 0.5]], "relaxed_in": "r²SCAN+rVV10", "starting_structure": "a measured one from the Crystallography Open Database"}, "ground_state": {"method": "r²SCAN+rVV10", "program": "our DFT code", "energy_above_hull_meV_per_atom": 41, "magnetic_order_without_4f_moments": "none"}, "notes_on_the_results": {"notes": ["The mean ε₁ first rises through zero at 2.42 eV, but with an ε₂ of 2.6 that is too damped to count as a plasmon. With such a loss a zero counts only if its width is under a fifth of its energy, and this one's width is 0.90 eV. The lowest zero that is sharp, or has little loss, is the plasmon at 14.13 eV.", "Up to 8 eV, the mean ε₂ of the transitions between bands has local peaks of 3.0 at 1.8 eV and 11 at 5.9 eV. It is already over 1 at 0.3 eV, the lowest energy that is looked at, so no onset is given. A clear window, in which it stays under 1 just above the plasmon, is looked for only where the plasmon lies under 5 eV.", "Between 0.5 and 5 eV, a small sphere of it in water absorbs with its most prominent peak at 1.93 eV, where its cross-section for each volume is 58 μm² per μm³ and ε is −3.0 + 3.5i. The sphere's plasmon needs ε₁ near −3.5 and a small ε₂.", "The remaining notes are on the crystal's structure and ground state.", "The crystal lies 41 meV per atom above another structure of this formula, one from OQMD in space group P6_3/mmc."]}, "run_times": {"this_property": ["Our DFT code, r²SCAN+rVV10 single point with independent-particle optics (2 atoms, 1,024 k-points, 22 empty bands): 20 s on 4 vCPUs (AMD EPYC)."]}}